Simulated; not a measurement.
{"formula": "UO2(OH)2", "space_group": "Cmce", "property": "surface energy and band edges", "of": {"face": "(0 0 1)", "termination": "OH, with O at 0.33 Å beneath it as cut"}, "method": {"name": "r²SCAN+rVV10 on a slab, with HSE06 for the band edges that are marked so", "program": "dft", "known_error": "In our tests on ten faces, ionisation energies were on average 0.4 eV off in HSE06 and 0.8 in r²SCAN, and up to 1.1 and 1.7 too low (MgO), and seven faces' affinities 0.3 and 0.4 eV off on average, and up to 0.9 and 1.2; the surface energy is untested."}, "notes": ["Layers, chains or molecules can stay where the learned potential left them, with forces under the limit, so the outer atoms' moves are unsure.", "The cut breaks 9.3 U–O (2.50 Å) bonds per nm², for the two new faces together.", "The slab is bare and stoichiometric. A learned potential (PET-OMat) chose its cut and starting positions, from which r²SCAN+rVV10 relaxed it, with its middle held. A reconstruction may have been missed.", "The remaining notes are on the crystal's structure and ground state.", "Where empty 5f levels set the gap, that in r²SCAN+rVV10 can be far narrower than a hybrid functional's, and we haven't tested it against measurement.", "With spin–orbit coupling a gap in r²SCAN+rVV10 is usually too narrow, so it needn't be nearer the real one than the gap without."], "structure": {"cell": {"a": 4.211, "b": 10.221, "c": 6.83}, "sites": [["U", "4a", 0, 0, 0], ["O", "8f", 0, 0.0707, 0.3501], ["O", "8f", 0, 0.1618, 0.9004], ["H", "8f", 0, 0.1665, 0.3548]], "relaxed_in": "r²SCAN+rVV10", "starting_structure": "a calculated one from the Materials Project", "slab": {"atoms": 42, "thickness_A": 20.5, "surface_cell": {"a": 4.21, "b": 5.53, "gamma": 67.6}}}, "values": {"surface_energy_J_per_m2": 0.59, "ionisation_energy_eV": 7.34, "electron_affinity_eV": 5.17, "ionisation_energy_hse06_eV": 8.19, "electron_affinity_hse06_eV": 4.27, "gap_at_face_eV": 2.17, "tensile_surface_stress_averaged_over_directions_N_per_m": 1.8, "outer_atoms_move_out_from_slab_middle_A": {"H": 0.09, "O": 0.03}}, "ground_state": {"method": "r²SCAN+rVV10", "program": "dft", "energy_above_hull_meV_per_atom": 0, "magnetic_order": "none"}, "notes_on_the_results": {"notes": ["The band edges in HSE06 rest on its gap for the crystal, of 3.91 eV. Spin–orbit coupling, which is left out, may narrow this gap, as it does those of UO₃'s forms by 0.4 to 1.0 eV (Wei et al., 2025). Without it, HSE06's gaps for four of those are 0.3 to 1.3 eV wider than the measured ones. A uranyl group also absorbs light from about 2.5 eV (Skrodzki et al., 2018, Sci. Rep. 8, 11629), by an excitation within the group, which a band gap leaves out.", "The values leave out spin–orbit coupling, which takes the crystal's gap from 2.17 to 1.93 eV, and can move both band edges."]}, "run_times": {"this_property": ["The learned potential PET-OMat, first guess at the structure, which DFT may not use (14 atoms): 11 s on 4 vCPUs (AMD EPYC).", "The learned potential PET-OMat, screening and relaxations of candidate slabs, 3 runs (at most 128 atoms): from 58 s (1 face) to 11 min (13 faces) on 16 vCPUs, summing to 14 min.", "r²SCAN+rVV10 relaxation in a fixed cell, 6 runs (cell with vacuum): from 11 s (42 atoms, 12 k-points, 6 steps) to 29 s (84 atoms, 6 k-points, 5 steps) on 16 vCPUs (AMD EPYC), summing to 1.9 min.", "r²SCAN+rVV10 single point, 6 runs (cell with vacuum): from 10 s (42 atoms, 15 k-points) to 32 s (84 atoms, 12 k-points) on 16 vCPUs (AMD EPYC), summing to 1.7 min.", "r²SCAN+rVV10 single point, 6 runs: from 8 s (14 atoms, 75 k-points) to 30 s (28 atoms, 25 k-points, cell with vacuum) on 4 vCPUs (AMD EPYC), summing to 95 s.", "r²SCAN+rVV10 single point with band energies, 3 runs (cell with vacuum): from 25 s (56 atoms, 15 k-points, bands at 26 k-points) to 45 s (84 atoms, 12 k-points, bands at 29 k-points) on 16 vCPUs (AMD EPYC), summing to 1.8 min.", "r²SCAN+rVV10 single point with band energies, 2 runs (14 atoms, bands at 1 k-point): 8 s (48 k-points) and 10 s (108 k-points) on 4 vCPUs (AMD EPYC).", "HSE06 single point with band energies (14 atoms, 108 k-points, bands at 2 k-points): 50 s on 16 vCPUs (AMD EPYC).", "HSE06 single point, 3 runs (cell with vacuum): from 60 s (28 atoms, 9 k-points) to 11 min (56 atoms, 6 k-points) on 16 vCPUs (AMD EPYC), summing to 14 min.", "Together these used 9.4 vCPU-hours.", "These runs were for 3 cuts of its faces together."]}}